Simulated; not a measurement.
{"formula": "GaCrO3", "space_group": "C2/c", "property": "lattice thermal conductivity", "of": {"temperature_K": 600}, "method": {"name": "the phonons' Boltzmann equation with three-phonon, four-phonon and isotope scattering but none by spins, and wave-like tunnelling between branches, on forces from r²SCAN+U", "program": "The DFT code, phono3py 4.13 and FourPhonon 1.3, with our own scripts for the force constants", "known_error": "In our test of r²SCAN near 300 K on 44 crystals that are bonded in three dimensions, it lay typically 13% above single crystals' measured values and 50% above polycrystals', and one in ten was off by a factor of 2. None of those was a metal or a magnet, or held hydrogen."}, "notes": ["The conductivity is a mean over directions, for the perfect lattice as it is at 0 K, whether or not that survives to this temperature.", "The force constants were fitted to the forces in 70 randomly displaced supercells, with Born charges found by perturbation theory with PBEsol+U, on the crystal as relaxed in that, with a U of 2.8 eV on Cr.", "The forces are those of the antiferromagnetic state that was calculated, at 0 K. Heat that the spins carry is left out, and so is their scattering of phonons. That scattering would lower the lattice's part, above all where the spins are disordered. In our test at 300 K, MnF₂, MnO and MnTe, and NiO and Fe₂O₃ with a U, came out at 0.7 to 1.4 times their measured conductivities, but Cr₂O₃ at 3.4 times.", "The strongest bonds set the cubic forces' share, which says little of a loosely held atom.", "The carriers' medians are weighted by the heat that each mode carries, and that of the free path needn't be the product of the other two. These medians follow whichever modes still carry the heat, so more scattering can raise them.", "Branches are counted from the lowest at each wavevector.", "The phonons' mesh has 350 wavevectors, and a listed mode's share of the heat is that of all its equivalent wavevectors together. The modes nearest Γ also stand for the longer waves that the mesh misses, so their shares, and those of the lowest frequencies, depend on the mesh.", "Tunnelling between branches is in the conductivity, and is left out of the shares of the heat and of the medians.", "The crystal is taken as perfectly ordered, and any mixing of its elements on one kind of site, as in a solid solution, would usually lower the conductivity, and greatly if their masses differ widely.", "An element's sites are numbered in the order in which the structure lists them.", "The heat capacity and the diffusivity too are the vibrations' alone.", "Wavevectors q are in the reciprocal axes of the conventional cell.", "The remaining notes are on the crystal's structure and ground state.", "In our tests on oxides, the gap in r²SCAN with a U missed measured ones by 0.5 eV on average, and was about as often too wide as too narrow.", "r²SCAN+U can choose the wrong magnetic order, or give one to a crystal that really has none."], "values": {"conductivity_W_per_m_K": 13, "conductivity_by_axis_W_per_m_K": {"a": 9.8, "b": 12, "c": 16}, "isotopically_pure_conductivity_W_per_m_K": 13, "conductivity_in_100_nm_grains_W_per_m_K": 7.2, "conductivity_by_axis_within_one_100_nm_grain_W_per_m_K": {"a": 5.2, "b": 6.8, "c": 9.3}, "frequency_below_which_heat_is_carried_in_100_nm_grains_cm-1": {"50%": 98, "90%": 269}, "percent_of_heat_by_the_lowest_three_branches_in_100_nm_grains": 65, "lattice_thermal_diffusivity_mm2_per_s": 3.6, "isochoric_heat_capacity_MJ_per_m3_K": 3.57, "heat_carriers": {"median_free_path_nm": 78, "median_speed_km_per_s": 3.8, "median_lifetime_ps": 18, "percent_of_heat_capacity_that_carries_half_the_heat": 0.49}, "frequency_below_which_heat_is_carried_cm-1": {"50%": 75, "90%": 203}, "percent_of_heat_by_frequency_cm-1": {"0 to 50": 22, "50 to 100": 49, "100 to 150": 13, "150 to 200": 6, "200 to 250": 4, "250 to 300": 3, "over 300": 4}, "percent_of_heat_by_branch": {"1": 25, "2": 35, "3": 20, "4": 2, "5": 2, "6": 2, "7 to 60": 14}, "modes_that_carry_the_most_heat": [{"branch": 2, "at": "q = (0, 0, 1/7)", "equivalent_wavevectors": 2, "frequency_cm-1": 42, "speed_km_per_s": 4.4, "lifetime_ps": 76, "percent_of_heat": 3.0}, {"branch": 2, "at": "q = (0, 1/5, 0)", "equivalent_wavevectors": 2, "frequency_cm-1": 34, "speed_km_per_s": 4.5, "lifetime_ps": 94, "percent_of_heat": 3.0}, {"branch": 3, "at": "q = (1/5, 0, 0)", "equivalent_wavevectors": 2, "frequency_cm-1": 51, "speed_km_per_s": 7.0, "lifetime_ps": 39, "percent_of_heat": 2.8}, {"branch": 2, "at": "q = (0, 1/5, 1/7)", "equivalent_wavevectors": 4, "frequency_cm-1": 51, "speed_km_per_s": 4.2, "lifetime_ps": 51, "percent_of_heat": 2.8}, {"branch": 3, "at": "q = (0, 1/5, 0)", "equivalent_wavevectors": 2, "frequency_cm-1": 58, "speed_km_per_s": 7.3, "lifetime_ps": 32, "percent_of_heat": 2.7}, {"branch": 3, "at": "q = (1/5, 1/5, 0)", "equivalent_wavevectors": 4, "frequency_cm-1": 76, "speed_km_per_s": 6.8, "lifetime_ps": 19, "percent_of_heat": 2.4}, {"branch": 2, "at": "q = (1/5, 0, 0)", "equivalent_wavevectors": 2, "frequency_cm-1": 26, "speed_km_per_s": 3.5, "lifetime_ps": 130, "percent_of_heat": 2.3}, {"branch": 2, "at": "q = (1/5, 1/5, 0)", "equivalent_wavevectors": 4, "frequency_cm-1": 42, "speed_km_per_s": 4.0, "lifetime_ps": 46, "percent_of_heat": 2.1}], "heat_capacity_weighted_anharmonic_linewidth_percent_of_frequency": 1.3, "cubic_forces_at_classical_thermal_displacements_percent_of_harmonic": 21, "four_phonon_percent_of_heat_carrying_phonons_scattering": 6, "tunnelling_percent_of_conductivity": 4}, "structure": {"cell": {"a": 9.476, "b": 8.717, "c": 5.172, "beta": 99.17}, "sites": [["Ga", "8f", 0.1884, 0.0956, 0.3023], ["Cr", "4e", 0, 0.4114, 0.25], ["Cr", "4e", 0, 0.765, 0.25], ["O", "8f", 0.1108, 0.4103, 0.6178], ["O", "8f", 0.1105, 0.2561, 0.1052], ["O", "8f", 0.1315, 0.0841, 0.6268]], "relaxed_in": "r²SCAN+U (U = 1 eV on Cr)", "starting_structure": "a calculated one from the Alexandria database"}, "ground_state": {"method": "r²SCAN+U", "program": "dft", "energy_above_hull_meV_per_atom": 1, "magnetic_order": "antiferromagnetic"}, "notes_on_the_results": {"notes": ["The conductivity would be 7% higher without four-phonon scattering, and unchanged in the relaxation-time approximation.", "Our own correction for the longest sound waves, which phono3py's mesh samples poorly, gives 17% of the conductivity.", "The grains' walls are taken to scatter every phonon. The conductivity in grains includes 0.49 W/(m K) of tunnelling, which was calculated again with the walls' scattering added to the modes' widths. The values by axis within one grain include tunnelling.", "Tunnelling isn't calculated again for the mean values without four-phonon scattering and with one isotope of each element, but is held at 0.49 W/(m K).", "By the fitted force constants, the lowest optical mode at Γ is 114 cm⁻¹, with 67% of its kinetic energy on Ga, 17% on O and 16% on Cr (13% on Cr2); and the lowest mode of the waves that double the cell, at q = (1/2, 1/2, 0), is 82 cm⁻¹, with 47% of its kinetic energy on Ga, 31% on Cr (19% on Cr1 and 12% on Cr2) and 22% on O. A mode can be low because its atoms are heavy, so these shares needn't show which atom is held most loosely.", "A separate calculation of its harmonic spectrum, by frozen waves, found no imaginary mode at its own wavevectors."]}, "run_times": {"this_property": ["Drawing of randomly displaced supercells: 3 s on 4 vCPUs (Intel Xeon).", "r²SCAN+U single point, 14 runs (spin-polarised): from 4 s (80 atoms, 2×2×2 k-mesh) to 4 s (100 atoms, 8 k-points) on one H100 GPU, summing to 57 s.", "r²SCAN+U single point, 32 runs (spin-polarised): from 9 s (60 atoms, 6 k-points) to 2.5 min (100 atoms, 2×2×2 k-mesh) on 16 vCPUs, summing to 13 min.", "r²SCAN+U single point, 28 runs (spin-polarised): from 33 s (80 atoms, 4 k-points) to 4.0 min (100 atoms, 4 k-points) on 4 vCPUs, summing to 39 min.", "PBEsol+U single point (20 atoms, 48 k-points, spin-polarised): 15 s on 4 vCPUs (AMD EPYC 9R45).", "PBEsol+U single point (20 atoms, 196 k-points, spin-polarised): 14 s on 16 vCPUs (AMD EPYC 9R45).", "PBEsol+U relaxation (20 atoms, 48 k-points, spin-polarised, 5 steps): 39 s on 4 vCPUs (AMD EPYC).", "PBEsol+U single point with band energies, 2 runs (20 atoms, 196 k-points, spin-polarised): 66 s (bands at 79 k-points) and 1.8 min (bands at 34 k-points) on 4 vCPUs (Intel Xeon 6975P-C).", "PBEsol+U single point with band energies (20 atoms, 196 k-points, bands at 38 k-points, spin-polarised): 25 s on 16 vCPUs (AMD EPYC).", "PBEsol+U DFPT permittivity and Born charges with their ground state (20 atoms, 75 k-points, further k-points of its own for the field's response, spin-polarised): 6 s on one H100 GPU.", "phono3py and FourPhonon, phonon Boltzmann transport with three-phonon scattering and randomly sampled four-phonon processes, after a fit of force constants to given forces (20 atoms, 350 three-phonon q-points): 7.8 min on 16 vCPUs (AMD EPYC).", "Together these used 8.5 vCPU-hours and 63 s of an H100."]}}